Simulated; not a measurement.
{"formula": "Li4Eu3Bi4", "space_group": "Immm", "property": "electric field gradients and quadrupole couplings", "method": {"name": "r²SCAN+rVV10", "program": "dft", "known_error": "In our tests on 74 crystals, none a known magnet or with a U, 83 quadrupole couplings lay typically 10% from the measured ones, but small ones can be far off, and in four salts with nearly degenerate d orbitals Fe's Mössbauer splittings were mostly 1.6 to 3 times too large."}, "notes": ["The gradients are for atoms at rest. Vzz is the tensor's principal value of largest size. A coupling is the size of eQVzz/h, for the isotope's tabulated quadrupole moment Q (Stone, IAEA, INDC(NDS)-0833, 2021, and for Bi arXiv:2503.19488). A site's number counts its element's sites in the structure's order. The gradients are calculated with harder PAW data than usual, which can change the gradients at elements other than Bi by about a tenth.", "Spin–orbit coupling is left out, which can move the gradients at and beside Eu and Bi. In our tests it moved some heavy elements' by next to nothing, and Bi's in Bi₂Se₃ by over half.", "We haven't compared a gradient at Eu with measurement, so the known error doesn't cover it.", "The gradients are those of the magnetic state, whose order, uneven filling of the orbitals or slight distortion can give a site a gradient or an asymmetry that the structure's symmetry forbids. Where it makes a site's atoms differ, the largest is given. An NQR line leaves out the hyperfine field of that order, which would split it.", "The remaining notes are on the crystal's structure and ground state.", "r²SCAN puts Eu's filled 4f levels too high, which narrows the gap of a compound of divalent Eu or closes it, and its volume can be 5% too small."], "caution": "Some of these results are doubtful; see the notes after them.", "values": {"sites": {"Li": {"Vzz_1e21_V_per_m2": -0.01}, "Eu1": {"Vzz_1e21_V_per_m2": 3.84, "asymmetry": 0.75, "isotope": "151Eu", "quadrupole_coupling_size_MHz": 83.9, "highest_NQR_line_MHz": 23.1}, "Eu2": {"Vzz_1e21_V_per_m2": 7.02, "asymmetry": 0.11, "isotope": "151Eu", "quadrupole_coupling_size_MHz": 153, "highest_NQR_line_MHz": 45.9}, "Bi1": {"Vzz_1e21_V_per_m2": 80.9, "asymmetry": 0.05, "Vzz_axis": "along b (towards a neighbouring Bi)", "isotope": "209Bi", "quadrupole_coupling_size_MHz": 825, "highest_NQR_line_MHz": 138}, "Bi2": {"Vzz_1e21_V_per_m2": 21.1, "asymmetry": 0.27, "Vzz_axis": "along b", "isotope": "209Bi", "quadrupole_coupling_size_MHz": 215, "highest_NQR_line_MHz": 35.6}}}, "structure": {"cell": {"a": 4.773, "b": 7.599, "c": 15.707}, "sites": [["Li", "8l", 0, 0.3089, 0.3246], ["Eu", "2a", 0, 0, 0], ["Eu", "4j", 0.5, 0, 0.3733], ["Bi", "4h", 0, 0.2066, 0.5], ["Bi", "4i", 0, 0, 0.2154]], "relaxed_in": "r²SCAN+rVV10", "starting_structure": "a calculated one from the Open Quantum Materials Database"}, "ground_state": {"method": "r²SCAN+rVV10", "program": "dft", "energy_above_hull_meV_per_atom": 0, "magnetic_order": "ferromagnetic", "kind_of_order_is_decided_in_this_method": false}, "notes_on_the_results": {"notes": ["By Löwdin's projections, Bi1's p orbital along the axis of Vzz holds 1.00 electrons, and the two across it 1.39 each on average; Bi2's p orbital along the axis of Vzz holds 1.41 electrons, and the two across it 1.46 each on average. These counts move charge from anions to cations, so they compare only between sites with like neighbours, and to about 0.03 electron. In our tests such counts followed large changes of a gradient, but not always those of about 10%.", "At Li, Eu1 and Eu2, a coarser mesh of k-points may change the gradient by up to a quarter, or by 0.04 × 10²¹ V/m² where it is small.", "At Li the asymmetry comes out as 0.64, and 7Li's coupling and highest NQR line as 0.014 and 0.007 MHz. Only Vzz is given as a value, and it shows only that the gradient is near zero, since in a metal so small a one may be mostly the k-mesh's noise.", "The remaining notes are on the crystal's structure and ground state.", "The magnetic order is undecided, since the lowest states are too close to rank with confidence.", "Spin–orbit coupling takes the ground state's density of states at the Fermi level from 0.34 to 0.50 per eV per atom.", "r²SCAN+rVV10 can choose the wrong magnetic order in a metal."]}, "run_times": {"this_property": ["r²SCAN+rVV10 single point with electric field gradients, 2 runs (11 atoms, spin-polarised, 800 eV cutoff): 3.2 min (384 k-points) and 6.0 min (648 k-points) on 16 vCPUs (Intel Xeon).", "r²SCAN+rVV10 single point (11 atoms, 400 k-points, spin-polarised): 70 s on 16 vCPUs (Intel Xeon).", "Together these used 2.8 vCPU-hours."]}}